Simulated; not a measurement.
{"material": "Sr(111) on TiSi-ended Ti₅Si₃(10−11) (Mn₅Si₃ structure)", "family": "metal films on silicides and a germanide", "design": {"metal": "Sr(111)", "substrate": "Ti5Si3(10-11):TiSi"}, "interface": "Sr(111) on TiSi-ended Ti₅Si₃(10−11) (Mn₅Si₃ structure)", "metal_structure": "fcc", "model": "A clean film on a clean face, at 0 K. It is strained to a common cell with at least six of its atoms to a layer, and never to a smaller one or a multiple of that, even where the two lattices match, so it usually meets the face at many different sites. The work of adhesion is the work to part them, or twice the metal's surface energy if that is less. The contact angle follows from it by the Young–Dupré equation.", "method": "r²SCAN+rVV10 with PAW at 450 eV, in the DFT code. The learned potential PET-MAD searched for the face's reconstruction and the film's placing, and DFT relaxed the lowest that it found, with the ceramic's lower half held and the film's outer layers rigid. There is no dipole correction. Each material's crystal and surface energy, and an insulator's band edges, were calculated once beforehand, and aren't among this design's timed runs.", "check_against_measurements": {"summary": "No measurement of wetting was found for these crystals, so the values are unchecked. On insulating oxides and halides, the same method's changes were 0.73 J/m² off, against 0.84 for predicting none.", "properties": {}}, "warnings": ["This face's ending names its highest atoms, or an ionic crystal's highest cation, which needn't make up its whole outer plane."], "caution": "Some of these results are doubtful; see the notes after them.", "work_of_adhesion_J_per_m2": 0.86, "work_to_part_J_per_m2": 1.78, "work_to_part_before_sides_relax_J_per_m2": 2.13, "work_to_part_by_PET_MAD_J_per_m2": 1.53, "given_back_as_sides_relax_J_per_m2": {"film": 0.29, "ceramic": 0.06}, "contact_angle_degrees": 0, "metal_surface_energy_J_per_m2": 0.43, "ceramic_surface_energy_mean_of_both_faces_J_per_m2": 2.6, "first_layer_above_highest_ceramic_atom_angstrom": 2.06, "first_layer_to_nearest_ceramic_atom": {"Sr–Ti": {"least_angstrom": 3.33, "mean_angstrom": 3.45, "film_atoms": 8, "film_atoms_near_the_least": 8, "near_means_within_angstrom": 0.35}, "Sr–Si": {"least_angstrom": 3.01, "mean_angstrom": 3.11, "film_atoms": 8, "film_atoms_near_the_least": 7, "near_means_within_angstrom": 0.35}}, "in_the_top_angstrom_of_a_cell_of_the_bare_face": "3 Ti and 3 Si", "area_angstrom2": 122.1, "film_principal_strains": [0.0004, -0.0427], "angle_as_laid_between_film_shortest_in_plane_bond_and_face_shortest_repeat_degrees": 28.9, "k_mesh": [4, 2, 1], "crystals": ["Ti₅Si₃ is indexed in P63/mcm, with a = 7.432 Å, c = 5.100 Å, as DFT relaxed it. It started from the Crystallography Open Database's entry 1541130, which PET-MAD relaxed first."], "structure_relaxed_by_PET_MAD": {"cell_angstrom": [[3.064, 6.771, 0.0], [-14.963, 6.771, 0.0], [0.0, 0.0, 35.099]], "elements": ["Ti", "Ti", "Ti", "Ti", "Si", "Si", "Ti", "Ti", "Ti", "Ti", "Si", "Si", "Ti", "Ti", "Si", "Si", "Ti", "Ti", "Ti", "Ti", "Si", "Si", "Ti", "Ti", "Ti", "Ti", "Si", "Si", "Ti", "Ti", "Si", "Si", "Ti", "Ti", "Ti", "Ti", "Si", "Si", "Ti", "Ti", "Ti", "Ti", "Si", "Si", "Ti", "Ti", "Si", "Si", "Ti", "Ti", "Ti", "Ti", "Si", "Si", "Ti", "Ti", "Ti", "Ti", "Si", "Si", "Ti", "Ti", "Si", "Si", "Ti", "Ti", "Ti", "Ti", "Si", "Si", "Ti", "Ti", "Ti", "Ti", "Si", "Si", "Ti", "Ti", "Si", "Si", "Ti", "Ti", "Ti", "Ti", "Si", "Si", "Ti", "Ti", "Ti", "Ti", "Si", "Si", "Ti", "Ti", "Si", "Si", "Sr", "Sr", "Sr", "Sr", "Sr", "Sr", "Sr", "Sr", "Sr", "Sr", "Sr", "Sr", "Sr", "Sr", "Sr", "Sr", "Sr", "Sr", "Sr", "Sr", "Sr", "Sr", "Sr", "Sr", "Sr", "Sr", "Sr", "Sr", "Sr", "Sr", "Sr", "Sr"], "positions_angstrom": [[-3.651, 2.605, 5.5], [-9.601, 9.376, 5.5], [1.181, 2.77, 5.7], [-4.768, 9.541, 5.7], [-0.786, 6.891, 5.846], [-9.8, 6.891, 5.846], [1.796, 7.247, 5.846], [-7.218, 7.247, 5.846], [-5.739, 4.661, 6.399], [-11.688, 11.432, 6.399], [-4.654, 7.025, 6.165], [-13.667, 7.025, 6.165], [-2.682, 5.23, 6.44], [-8.632, 12.001, 6.44], [-1.295, 3.04, 6.533], [-7.244, 9.811, 6.533], [-2.668, 8.343, 7.215], [-11.682, 8.343, 7.215], [0.328, 4.964, 7.283], [-8.686, 4.964, 7.283], [-4.104, 3.46, 7.873], [-10.054, 10.23, 7.873], [-2.686, 1.252, 7.895], [-8.636, 8.023, 7.895], [0.307, 1.906, 8.243], [-5.643, 8.677, 8.243], [2.285, 6.273, 8.226], [-6.728, 6.273, 8.226], [-4.134, 5.951, 8.548], [-13.148, 5.951, 8.548], [-1.558, 6.375, 8.6], [-10.572, 6.375, 8.6], [-6.443, 3.924, 9.23], [-12.392, 10.694, 9.23], [-1.888, 3.914, 9.218], [-7.838, 10.685, 9.218], [-3.666, 8.21, 9.786], [-12.68, 8.21, 9.786], [-1.084, 8.627, 9.914], [-10.098, 8.627, 9.914], [0.384, 5.937, 10.229], [-8.629, 5.937, 10.229], [-1.565, 1.589, 10.231], [-7.514, 8.36, 10.231], [-5.594, 6.61, 10.554], [-14.608, 6.61, 10.554], [-4.212, 4.385, 10.652], [-10.162, 11.156, 10.652], [0.384, 2.909, 11.235], [-5.578, 9.68, 11.243], [-2.567, 6.249, 11.235], [-11.584, 6.251, 11.24], [2.022, 4.784, 11.822], [-7.008, 4.781, 11.827], [-2.566, 9.314, 11.88], [-11.571, 9.32, 11.891], [-2.552, 3.224, 12.215], [-8.5, 9.993, 12.226], [-0.626, 7.574, 12.247], [-9.646, 7.569, 12.255], [-1.095, 0.533, 12.581], [-7.051, 7.296, 12.59], [-4.468, 7.71, 12.649], [-13.471, 7.727, 12.678], [-0.281, 5.259, 13.28], [-9.321, 5.256, 13.318], [-4.794, 5.232, 13.209], [-10.726, 12.022, 13.221], [-0.615, 2.792, 13.86], [-6.588, 9.555, 13.913], [-4.009, 9.969, 13.938], [-13.002, 9.996, 13.956], [-2.543, 7.257, 14.262], [-11.549, 7.288, 14.342], [-4.466, 2.887, 14.168], [-10.393, 9.687, 14.18], [0.496, 7.946, 14.58], [-8.542, 7.906, 14.587], [1.936, 5.739, 14.669], [-7.086, 5.698, 14.674], [-2.55, 4.276, 15.065], [-8.495, 11.06, 15.146], [-5.41, 7.562, 15.202], [-14.434, 7.627, 15.251], [-0.879, 6.151, 15.809], [-9.877, 6.12, 15.923], [0.49, 3.974, 15.986], [-8.456, 3.923, 16.064], [-5.378, 4.464, 16.037], [-11.304, 11.322, 16.04], [-3.469, 8.882, 16.275], [-12.515, 9.049, 16.38], [-3.971, 2.056, 16.593], [-9.911, 8.828, 16.571], [-1.43, 2.403, 16.526], [-7.316, 9.117, 16.429], [-4.393, 13.362, 18.08], [-2.959, 9.814, 19.204], [-8.051, 16.924, 19.337], [-7.034, 10.364, 19.184], [-11.768, 16.335, 19.108], [-9.111, 13.279, 18.059], [-14.828, 19.409, 18.115], [-13.621, 13.284, 18.042], [-5.413, 9.679, 22.774], [-2.124, 12.309, 22.433], [-9.201, 11.374, 22.694], [-5.904, 13.955, 22.148], [-13.004, 12.892, 22.344], [-9.697, 15.48, 22.704], [-16.67, 14.631, 22.533], [-13.454, 17.239, 22.647], [-4.528, 11.807, 26.097], [-4.189, 7.575, 26.097], [-8.269, 13.5, 26.097], [-7.93, 9.268, 26.097], [-12.01, 15.192, 26.097], [-11.671, 10.96, 26.097], [-15.75, 16.885, 26.097], [-15.412, 12.653, 26.097], [-3.507, 14.064, 29.599], [-3.168, 9.832, 29.599], [-7.248, 15.757, 29.599], [-6.909, 11.525, 29.599], [-10.988, 17.449, 29.599], [-10.65, 13.218, 29.599], [-14.729, 19.142, 29.599], [-14.391, 14.91, 29.599]]}, "structure_relaxed_by_DFT": {"cell_angstrom": [[3.064, 6.771, 0.0], [-14.963, 6.771, 0.0], [0.0, 0.0, 35.099]], "elements": ["Ti", "Ti", "Ti", "Ti", "Si", "Si", "Ti", "Ti", "Ti", "Ti", "Si", "Si", "Ti", "Ti", "Si", "Si", "Ti", "Ti", "Ti", "Ti", "Si", "Si", "Ti", "Ti", "Ti", "Ti", "Si", "Si", "Ti", "Ti", "Si", "Si", "Ti", "Ti", "Ti", "Ti", "Si", "Si", "Ti", "Ti", "Ti", "Ti", "Si", "Si", "Ti", "Ti", "Si", "Si", "Ti", "Ti", "Ti", "Ti", "Si", "Si", "Ti", "Ti", "Ti", "Ti", "Si", "Si", "Ti", "Ti", "Si", "Si", "Ti", "Ti", "Ti", "Ti", "Si", "Si", "Ti", "Ti", "Ti", "Ti", "Si", "Si", "Ti", "Ti", "Si", "Si", "Ti", "Ti", "Ti", "Ti", "Si", "Si", "Ti", "Ti", "Ti", "Ti", "Si", "Si", "Ti", "Ti", "Si", "Si", "Sr", "Sr", "Sr", "Sr", "Sr", "Sr", "Sr", "Sr", "Sr", "Sr", "Sr", "Sr", "Sr", "Sr", "Sr", "Sr", "Sr", "Sr", "Sr", "Sr", "Sr", "Sr", "Sr", "Sr", "Sr", "Sr", "Sr", "Sr", "Sr", "Sr", "Sr", "Sr"], "positions_angstrom": [[-3.651, 2.605, 5.5], [-9.601, 9.376, 5.5], [1.181, 2.77, 5.7], [-4.768, 9.541, 5.7], [-0.786, 6.891, 5.846], [-9.8, 6.891, 5.846], [1.796, 7.247, 5.846], [-7.218, 7.247, 5.846], [-5.739, 4.661, 6.399], [-11.688, 11.432, 6.399], [-4.654, 7.025, 6.165], [-13.667, 7.025, 6.165], [-2.682, 5.23, 6.44], [-8.632, 12.001, 6.44], [-1.295, 3.04, 6.533], [-7.244, 9.811, 6.533], [-2.668, 8.343, 7.215], [-11.682, 8.343, 7.215], [0.328, 4.964, 7.283], [-8.686, 4.964, 7.283], [-4.104, 3.46, 7.873], [-10.054, 10.23, 7.873], [-2.686, 1.252, 7.895], [-8.636, 8.023, 7.895], [0.307, 1.906, 8.243], [-5.643, 8.677, 8.243], [2.285, 6.273, 8.226], [-6.728, 6.273, 8.226], [-4.134, 5.951, 8.548], [-13.148, 5.951, 8.548], [-1.558, 6.375, 8.6], [-10.572, 6.375, 8.6], [-6.443, 3.924, 9.23], [-12.392, 10.694, 9.23], [-1.888, 3.914, 9.218], [-7.838, 10.685, 9.218], [-3.666, 8.21, 9.786], [-12.68, 8.21, 9.786], [-1.084, 8.627, 9.914], [-10.098, 8.627, 9.914], [0.384, 5.937, 10.229], [-8.629, 5.937, 10.229], [-1.565, 1.589, 10.231], [-7.514, 8.36, 10.231], [-5.594, 6.61, 10.554], [-14.608, 6.61, 10.554], [-4.212, 4.385, 10.652], [-10.162, 11.156, 10.652], [0.402, 2.894, 11.233], [-5.563, 9.665, 11.237], [-2.563, 6.249, 11.216], [-11.585, 6.255, 11.221], [2.025, 4.778, 11.828], [-7.011, 4.774, 11.838], [-2.562, 9.31, 11.868], [-11.564, 9.312, 11.886], [-2.54, 3.215, 12.203], [-8.498, 9.979, 12.218], [-0.624, 7.574, 12.244], [-9.647, 7.561, 12.255], [-1.085, 0.524, 12.567], [-7.042, 7.285, 12.572], [-4.448, 7.686, 12.636], [-13.457, 7.707, 12.678], [-0.268, 5.25, 13.249], [-9.313, 5.238, 13.292], [-4.776, 5.212, 13.18], [-10.706, 12.001, 13.206], [-0.603, 2.792, 13.848], [-6.584, 9.549, 13.9], [-3.992, 9.93, 13.927], [-12.98, 9.972, 13.944], [-2.521, 7.257, 14.238], [-11.534, 7.272, 14.323], [-4.434, 2.868, 14.134], [-10.361, 9.66, 14.163], [0.52, 7.928, 14.558], [-8.516, 7.871, 14.563], [1.947, 5.728, 14.664], [-7.072, 5.675, 14.646], [-2.533, 4.263, 15.03], [-8.471, 11.033, 15.134], [-5.388, 7.553, 15.161], [-14.414, 7.639, 15.24], [-0.862, 6.138, 15.768], [-9.878, 6.11, 15.919], [0.507, 3.955, 15.961], [-8.461, 3.91, 16.013], [-5.365, 4.414, 16.013], [-11.258, 11.305, 16.012], [-3.466, 8.847, 16.302], [-12.487, 9.043, 16.381], [-3.968, 2.052, 16.552], [-9.887, 8.788, 16.554], [-1.42, 2.403, 16.468], [-7.297, 9.078, 16.376], [-4.328, 13.347, 18.051], [-2.867, 9.805, 19.226], [-8.056, 17.003, 19.288], [-6.98, 10.386, 19.085], [-11.815, 16.331, 19.095], [-9.104, 13.297, 18.089], [-14.832, 19.439, 18.065], [-13.678, 13.307, 18.04], [-5.415, 9.701, 22.72], [-2.14, 12.352, 22.402], [-9.19, 11.363, 22.671], [-5.922, 13.963, 22.004], [-12.984, 12.895, 22.273], [-9.697, 15.481, 22.674], [-16.656, 14.629, 22.53], [-13.46, 17.245, 22.614], [-4.53, 11.805, 26.063], [-4.192, 7.573, 26.063], [-8.271, 13.497, 26.063], [-7.933, 9.266, 26.063], [-12.012, 15.19, 26.063], [-11.674, 10.958, 26.063], [-15.753, 16.883, 26.063], [-15.414, 12.651, 26.063], [-3.509, 14.062, 29.565], [-3.171, 9.83, 29.565], [-7.25, 15.754, 29.565], [-6.912, 11.522, 29.565], [-10.991, 17.447, 29.565], [-10.652, 13.215, 29.565], [-14.732, 19.14, 29.565], [-14.393, 14.908, 29.565]]}, "work_of_adhesion_is_capped": "The calculated work to part is larger than the metal's own work of cohesion, so the work of adhesion is the latter. The work to part is the interface's, and a margin of under about 0.1 J/m² doesn't settle which would break first.", "notes_on_the_results": {"warnings": ["The first layer's atoms have moved sideways against one another by 1.2 Å in rms, so that layer has turned or rearranged under the rest of the film, and the results are for that structure. In PET-MAD this placing takes 1.53 J/m² to part, against a median of 1.53 for all 16."]}, "run_times": ["search of a film's placings with PET-MAD (128 atoms): 201 s on 16 vCPUs (AMD EPYC).", "r²SCAN+rVV10 relaxation of a slab, 6 runs (32 to 128 atoms): 48 to 2,610 s each on 16 vCPUs (AMD EPYC, Intel Xeon)."]}